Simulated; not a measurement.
{"formula": "Ag3InCl2F6", "space_group": "C2/m", "property": "relaxed structure and formation energy", "method": {"name": "r²SCAN", "program": "dft", "known_error": "On oxides and halides in our tests, it missed measured formation enthalpies by 0.07 eV per atom and volumes by 1% on average. Its competing phases and elements may have used any of our builds. Put on one zero, their energies agreed within 0.13 meV per atom in nine of ten, but about one magnetic run in fifty ended in another state."}, "notes": ["The hull is built from a list of measured and predicted phases of these elements, in the same method. Most of those were relaxed by a learned potential and then loosely by DFT, which in a few left the potential's cell as it was.", "In our tests the cohesive energies of 22 transition metals missed by 0.4 eV per atom on average, and a compound carries its elements' errors in proportion.", "A label such as Ag1 counts that element's sites, in the structure's order.", "Our list of phases has no other structure of this formula, so none was compared.", "Without a U, r²SCAN can turn an insulating oxide or halide with moments into a metal.", "r²SCAN can give a metal moments that are too large, or that the real one lacks, and can choose the wrong order."], "caution": "Some of these results are doubtful; see the notes after them.", "structure": {"cell": {"a": 12.321, "b": 6.685, "c": 4.909, "beta": 94.22}, "sites": [["Ag", "2a", 0, 0, 0], ["Ag", "4f", 0.25, 0.25, 0.5], ["In", "2d", 0, 0.5, 0.5], ["Cl", "4i", 0.1781, 0, 0.7986], ["F", "4i", 0.3493, 0, 0.2832], ["F", "8j", 0.0712, 0.2715, 0.2776]], "relaxed_in": "r²SCAN", "before_relaxation": {"source": "a calculated one from the Alexandria database", "space_group": "C2/m", "cell": {"a": 12.527, "b": 6.761, "c": 5.03, "beta": 93.16}, "sites": [["Ag", "2a", 0, 0, 0], ["Ag", "4f", 0.25, 0.25, 0.5], ["In", "2d", 0, 0.5, 0.5], ["Cl", "4i", 0.1738, 0, 0.7928], ["F", "4i", 0.3497, 0, 0.2885], ["F", "8j", 0.0696, 0.2706, 0.2748]]}}, "values": {"formation_energy_eV_per_atom": -1.564, "energy_above_hull_meV_per_atom": 52, "cohesive_energy_eV_per_atom": 3.14, "band_gap_eV": 0.0, "states_at_fermi_level_per_eV_per_atom": 0.13, "unenhanced_sommerfeld_coefficient_mJ_per_K2_per_mol_of_atoms": 0.32, "density_g_per_cm3": 5.13, "volume_Å3_per_atom": 16.8, "magnetic_order": "antiferromagnetic", "kind_of_order_is_decided_in_this_method": true, "net_moment_μB_per_formula_unit": 0.0, "dimensions_of_bonding": 3, "is_polar": false, "nearest_neighbours_Å": {"In–F": 2.07, "Ag–F": 2.37, "Ag–Cl": 2.43}, "neighbours": {"Ag1": "4 F at 2.40 Å and 2 Cl at 2.47 Å [AgF₄Cl₂ octahedron, uneven bonds, angles 82 to 98°]", "Ag2": "4 F (2 at 2.37 and 2 at 2.39 Å) and 2 Cl at 2.43 Å [AgF₄Cl₂ octahedron, angles 71 to 109°]", "In": "6 F (2 at 2.07 and 4 at 2.11 Å) [InF₆ octahedron, angles 83 to 97°]", "Cl": "3 Ag (2 at 2.43 and 1 at 2.47 Å)", "F1": "1 In at 2.07 Å and 2 Ag at 2.37 Å", "F2": "1 In at 2.11 Å and 2 Ag at 2.39 and 2.40 Å"}, "shortest_distances_of_other_pairs_Å": {"Ag–Ag": 3.34, "Ag–In": 3.5}, "lowest_mixture_of_other_formulas": [{"formula": "AgF2", "space_group": "Pbca", "share_of_atoms": 0.375, "formation_energy_eV_per_atom": -1.328, "structure_is_from": "the Materials Project"}, {"formula": "InF3", "space_group": "R-3c", "share_of_atoms": 0.333, "formation_energy_eV_per_atom": -2.804, "structure_is_from": "the Materials Project"}, {"formula": "Ag3Cl4", "space_group": "P-1", "share_of_atoms": 0.292, "formation_energy_eV_per_atom": -0.626, "structure_is_by_analogy": true}], "energy_above_that_mixture_meV_per_atom": 52}, "notes_on_the_results": {"notes": ["DFT reaches this structure both by itself and after a learned potential has taken the relaxation's first steps. No distortion of lower symmetry was looked for, except any that an order of spins or orbitals brings, so the crystal may be unstable against one.", "The states at the Fermi level are averaged over about 0.1 eV. Its bands overlap so little that this average may be what gives it most of them, so they and the Sommerfeld coefficient are only rough.", "Through its 2 Cl and 4 F, Ag1 shares corners with 8 Ag (Ag–F/Cl–Ag 120 to 128°) and 4 In. Through its 2 Cl and 4 F, Ag2 shares edges with 2 Ag and 2 In, and corners with 4 Ag (Ag–F/Cl–Ag 120 to 128°). Through its 6 F, In shares edges with 4 Ag, and corners with 4 Ag.", "The formation energy is relative to fcc Ag, tetragonal In, Cl₂ molecules and F₂ molecules.", "Any gap is under 0.05 eV, as the valence and conduction bands touch or nearly do. They are at most 0.02 eV apart."]}, "run_times": {"relaxation_and_ground_state": ["The learned potential PET-MAD, first guess at the structure, which DFT may not use (12 atoms): 17 s on 4 vCPUs (AMD EPYC).", "r²SCAN single point, 3 runs (12 atoms): from 16 s (144 k-points, light settings) to 28 s (48 k-points, spin-polarised) on 4 vCPUs (Intel Xeon), summing to 71 s.", "r²SCAN single point, 13 runs (spin-polarised): from 9 s (12 atoms, 144 k-points, light settings) to 86 s (24 atoms, 224 k-points) on 16 vCPUs (Intel Xeon), summing to 6.1 min.", "r²SCAN relaxation, 2 runs (12 atoms, spin-polarised): 20 s (72 k-points, 6 steps) and 38 s (192 k-points, 10 steps) on 16 vCPUs (Intel Xeon).", "r²SCAN single point with band energies, 2 runs (24 atoms, 224 k-points, spin-polarised): 75 s (bands at 31 k-points) and 3.5 min (bands at 193 k-points) on 16 vCPUs (Intel Xeon).", "Together these used 3.3 vCPU-hours."]}}